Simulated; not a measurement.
{"layers_of": "CuCp", "formula": "CuC5H5", "series": "Only the coverage changes.", "abbreviations": {"Cp": "cyclopentadienyl, C5H5"}, "face": "θ-CuAl₂(101)", "about": "Part of a network of reactions for the thermal atomic layer deposition of CuAl2 on itself. The slab was cut from the crystal at rev-vdW-DF2's lattice (a = 6.044, c = 4.870 Å), and is 6.3 Å thick, with its lowest 42% of atoms held and Al and Cu outermost. In rev-vdW-DF2 its surface energy is 20% above that of the lowest face that was tried, (001), at chemical potentials midway between those of the film's equilibria with its two neighbouring solids. In rev-vdW-DF2's tests of this slab with Cl, CO and an adatom, a finer k-mesh than the energies' moved an energy of adsorption by up to 0.03 eV (2.5%), a wider cell (where the site was the same) by 0.01 eV (1.1%), and more held layers by 0.11 eV (10.4%), where the percentages are of those energies' mean size. By rev-vdW-DF2's static energies this ending would take up more Al even at the film's Al-poor limit, so a lone fragment here binds to a face that would probably be partly covered. The film is taken to be this form of the crystal, though it may grow in another, or be amorphous.", "method": "Plane-wave PAW DFT in our DFT code. rev-vdW-DF2 made the structures and vibrations, from starts that learned potentials proposed, and r²SCAN+rVV10, optB88-vdW and RPBE are single points on those structures. optB88-vdW is close kin to rev-vdW-DF2, so their agreement shows little. RPBE has no dispersion, so it binds large fragments too weakly, to the slab and to each other. A star marks what is adsorbed. Energies are electronic, with no zero-point energy unless they say so. PET-MAD ran with D3 dispersion. The slab is Al64Cu32, with its lowest 40 atoms held, in a cell of 1.88 nm² by 25 Å, with a dipole correction. Its k-mesh is 2×2 shifted for structures and 2×2 shifted for energies, which are extrapolated from a Gaussian smearing of 0.2 eV. Each energy had a search for lower electronic states. rev-vdW-DF2's also tested for a magnet, and the other methods have spin only where it found one. Each layer is the lowest that was found with every copy whole and touching the slab, and with no atom of the slab over about 1.8 Å from its site. It has to repeat with the cell, so an order that doesn't fit is missed. Copies may not come within bonding distance, of about 1.25 single bonds, except by metal, Si or B atoms, or as bare P. Nothing here tests a layer against breaking up, or against a compound of the film. The cell holds only a few copies, and some counts can't pack evenly in it. So where the binding jumps, and by how much, depends on the cell as well as on the ligand. ", "known_errors": ["Against 9 binding energies of H, O and small molecules on Ru, Rh and Ir, derived from measurements, the mean absolute error was 0.33 eV (29% of the mean size) in rev-vdW-DF2, 0.49 (43%) in r²SCAN+rVV10, 0.33 (29%) in optB88-vdW and 0.29 (25%) in RPBE. In rev-vdW-DF2, all of them were too strong. RPBE's error is mostly that of NH₃ and two alkanes, which it binds too weakly or not at all. In rev-vdW-DF2, 7 differences between them of over 0.2 eV (0.61 on average) were 25% off, and 100% had the right sign. So rev-vdW-DF2 missed our pass mark (0.2 eV and 25%, with differences under 50% off and 85% right in sign). Trends between faces are barely tested. No measured case had a halogen, a precursor or a large ligand, or was on Mo or a compound.", "Against the 7 densest layers seen in vacuum on Ru and Rh, the mean absolute error was 0.10 of a layer (17% of the mean size) in rev-vdW-DF2, 0.14 (23%) in r²SCAN+rVV10, 0.10 (17%) in optB88-vdW and 0.08 (14%) in RPBE. Ours end where one more molecule binds by under 30 kT, partly at assumed temperatures, and Cl's and Br's were 56% and 31% too dense in rev-vdW-DF2, though slow sticking may limit the measured ones. Against 2 measured falls of binding with coverage on Ru, the mean absolute error was 0.18 eV (41% of the mean size) in rev-vdW-DF2, 0.15 (34%) in r²SCAN+rVV10, 0.18 (40%) in optB88-vdW and 0.07 (16%) in RPBE. So rev-vdW-DF2 met our pass mark (20% in the layers, and 0.2 eV and 50% in the falls). No measured case was of a large ligand, or on Mo or a compound.", "For 42 random fragments and faces, a search twice as long from another seed differed by 0.010 eV a copy on average over 216 counts (4% of their mean change with coverage), and 0.24 at worst, where no atom of the slab had moved by over 0.8 Å. Where one had, it was 0.037 eV a copy on average over 69 counts (11% of their mean change with coverage), and 0.23 at worst.", "In 54 random cases with no spin in the narrower cells, VASP's r²SCAN+rVV10 gave the changes in a copy's mean energy with coverage within 0.011 eV of this program's on average (2.4% of their mean size), and 0.05 eV at worst."], "search": "At each count the learned potential PET-MAD began 64 to 96 relaxations, of ordered and random arrangements and of changes to the lowest. Another learned potential also ranked the lowest, with short anneals. DFT relaxed up to 4 of each count, and a lower one may exist.", "reaction": "Cu(solid) + 5 CH4(g) → Cu(Cp)* + 7.5 H2(g)", "how_to_read": "A further copy's energy is the mean for those added since the row before. Structures have z from the clean slab's highest atom, and leave out H. Distances between copies leave out H.", "clean_face_in_rev-vdW-DF2": {"sides_Å": [[14.37, 0.0], [-5.98, 13.06]], "repeats_of_its_smallest_cell": 8, "work_function_eV": 4.58, "highest_atoms_Å": "Cu 2.75 9.89 -2.20; Cu 7.83 6.63 -2.20; Cu -1.90 8.26 -2.20; Cu 3.19 4.99 -2.20; Cu 8.27 1.73 -2.20; Cu -1.45 3.36 -2.20; Cu 3.63 0.10 -2.20; Cu 7.39 11.52 -2.20; Al 0.19 9.69 -1.84; Al 5.28 6.42 -1.84; Al 9.92 8.06 -1.84; Al 0.64 4.79 -1.84; Al 5.72 1.52 -1.84; Al 10.36 3.16 -1.84; Al -4.89 12.96 -1.84; Al 4.83 11.32 -1.84; Al 4.44 8.74 -0.70; Al 9.52 5.48 -0.70; Al -0.21 7.11 -0.70; Al 4.88 3.85 -0.70; Al 9.97 0.58 -0.70; Al 0.24 2.21 -0.70; Al -0.65 12.01 -0.70; Al 9.07 10.38 -0.70; Cu 1.90 8.51 -0.32; Cu 6.99 5.24 -0.32; Cu -2.74 6.88 -0.32; Cu 2.35 3.61 -0.32; Cu 7.43 0.34 -0.32; Cu 12.07 1.98 -0.32; Cu -3.19 11.78 -0.32; Cu 6.54 10.14 -0.32; Al 6.97 7.75 0.00; Al 12.05 4.49 0.00; Al 2.32 6.12 0.00; Al 7.41 2.85 0.00; Al 6.52 12.65 0.00; Al 2.78 1.22 0.00; Al 1.88 11.02 0.00; Al -2.76 9.39 0.00"}, "layers": [{"copies": 1, "per_nm²": 0.5, "each_further_copy_eV": {"rev-vdW-DF2": 5.08, "r²SCAN+rVV10": 5.59, "optB88-vdW": 5.07, "RPBE": 6.4, "range": "1.33 eV, 24% of their mean size (0.52 eV without RPBE)", "signs": "agree"}, "in_rev-vdW-DF2": {"copies_by_their_bonds": {"C to 1 Al; Cu to 5 Al and 1 Cu": 1}, "bonds_to_the_slab_Å": {"Cu–Al": "2.40 to 2.66", "Cu–Cu": "2.56", "C–Al": "2.16"}, "mean_bader_charge_e": -1.32, "work_function_eV": 4.3, "largest_move_of_a_slab_atom_Å": 0.21, "structure_Å": "Cu 8.96 12.82 0.30; C 7.70 12.80 2.29; C 6.34 12.32 2.12; C 6.41 10.88 2.11; C 7.76 10.50 2.24; C 8.56 11.67 2.36"}}, {"copies": 2, "per_nm²": 1.1, "each_further_copy_eV": {"rev-vdW-DF2": 5.09, "r²SCAN+rVV10": 5.58, "optB88-vdW": 5.09, "RPBE": 6.43, "range": "1.34 eV, 24% of their mean size (0.49 eV without RPBE)", "signs": "agree"}, "mean_of_all_copies_eV": {"rev-vdW-DF2": 5.08, "r²SCAN+rVV10": 5.59, "optB88-vdW": 5.08, "RPBE": 6.42}, "in_rev-vdW-DF2": {"copies_by_their_bonds": {"C to 1 Al; Cu to 5 Al and 1 Cu": 2}, "bonds_to_the_slab_Å": {"Cu–Al": "2.41 to 2.65", "Cu–Cu": "2.58", "C–Al": "2.16 to 2.17"}, "to_the_nearest_other_copy_Å": "5.22", "mean_bader_charge_e": -1.34, "work_function_eV": 4.08, "largest_move_of_a_slab_atom_Å": 0.22, "structure_Å": "Cu 9.38 7.87 0.28; C 8.96 6.75 2.37; C 8.16 5.58 2.26; C 6.82 5.96 2.12; C 6.75 7.41 2.12; C 8.11 7.88 2.30; Cu 5.18 1.34 0.28; C 4.77 0.27 2.37; C 4.01 -0.93 2.26; C 2.65 -0.60 2.12; C 2.53 0.84 2.12; C 3.87 1.36 2.30"}}, {"copies": 3, "per_nm²": 1.6, "each_further_copy_eV": {"rev-vdW-DF2": 5.53, "r²SCAN+rVV10": 6.14, "optB88-vdW": 5.45, "RPBE": 6.92, "range": "1.47 eV, 24% of their mean size (0.69 eV without RPBE)", "signs": "agree"}, "mean_of_all_copies_eV": {"rev-vdW-DF2": 5.23, "r²SCAN+rVV10": 5.77, "optB88-vdW": 5.21, "RPBE": 6.59}, "in_rev-vdW-DF2": {"copies_by_their_bonds": {"C to 1 Al; Cu to 5 Al and 1 Cu": 3}, "bonds_to_the_slab_Å": {"Cu–Al": "2.41 to 2.71", "Cu–Cu": "2.53 to 2.67", "C–Al": "2.17 to 2.19"}, "to_the_nearest_other_copy_Å": "3.54 to 3.90", "mean_bader_charge_e": -1.33, "work_function_eV": 4.03, "largest_move_of_a_slab_atom_Å": 0.24, "structure_Å": "Cu 5.08 1.29 0.31; C 6.81 0.18 2.71; C 5.54 0.82 2.57; C 5.75 2.19 2.32; C 7.20 2.41 2.26; C 7.81 1.13 2.55; Cu 0.14 4.68 0.32; C -0.27 3.45 2.41; C -1.04 4.64 2.32; C -2.43 4.25 2.16; C -2.46 2.81 2.18; C -1.15 2.34 2.31; Cu 9.32 8.02 0.27; C 8.35 5.80 2.29; C 6.97 5.94 2.16; C 6.65 7.35 2.16; C 7.90 8.05 2.33; C 8.94 7.09 2.38"}}, {"copies": 4, "per_nm²": 2.1, "each_further_copy_eV": {"rev-vdW-DF2": 5.37, "r²SCAN+rVV10": 6.02, "optB88-vdW": 5.29, "RPBE": 6.56, "range": "1.27 eV, 22% of their mean size (0.73 eV without RPBE)", "signs": "agree"}, "mean_of_all_copies_eV": {"rev-vdW-DF2": 5.27, "r²SCAN+rVV10": 5.83, "optB88-vdW": 5.23, "RPBE": 6.58}, "in_rev-vdW-DF2": {"copies_by_their_bonds": {"C to 1 Al; Cu to 5 Al and 1 Cu": 3, "Cu to 2 Al and 1 Cu": 1}, "bonds_to_the_slab_Å": {"Cu–Al": "2.42 to 2.69", "Cu–Cu": "2.39 to 2.55", "C–Al": "2.16 to 2.17"}, "to_the_nearest_other_copy_Å": "3.56 to 3.94", "mean_bader_charge_e": -1.18, "work_function_eV": 4.07, "largest_move_of_a_slab_atom_Å": 0.31, "structure_Å": "Cu 4.78 6.25 0.31; C 3.51 6.26 2.32; C 2.15 5.78 2.13; C 2.22 4.34 2.15; C 3.56 3.96 2.30; C 4.36 5.13 2.41; Cu -0.33 9.61 0.31; C -0.71 8.47 2.43; C -1.57 9.59 2.32; C -2.92 9.09 2.16; C -2.84 7.65 2.21; C -1.49 7.29 2.36; Cu 8.92 12.86 0.29; C 8.61 11.68 2.42; C 7.75 12.79 2.29; C 6.40 12.29 2.13; C 6.48 10.86 2.18; C 7.82 10.49 2.34; Cu 2.56 12.78 1.61; C 1.04 13.06 3.36; C 1.97 14.14 3.35; C 3.28 13.59 3.50; C 3.16 12.17 3.60; C 1.76 11.85 3.51"}}, {"copies": 5, "per_nm²": 2.7, "each_further_copy_eV": {"rev-vdW-DF2": 5.43, "r²SCAN+rVV10": 5.95, "optB88-vdW": 5.36, "RPBE": 7.3, "range": "1.94 eV, 32% of their mean size (0.59 eV without RPBE)", "signs": "agree"}, "mean_of_all_copies_eV": {"rev-vdW-DF2": 5.3, "r²SCAN+rVV10": 5.86, "optB88-vdW": 5.26, "RPBE": 6.72}, "in_rev-vdW-DF2": {"copies_by_their_bonds": {"C to 1 Al; Cu to 5 Al and 1 Cu": 4, "Cu to 2 Al and 1 Cu": 1}, "bonds_to_the_slab_Å": {"Cu–Al": "2.40 to 2.71", "Cu–Cu": "2.50 to 2.54", "C–Al": "2.16 to 2.19"}, "to_the_nearest_other_copy_Å": "3.31 to 3.38", "mean_bader_charge_e": -1.21, "work_function_eV": 4.04, "largest_move_of_a_slab_atom_Å": 0.49, "structure_Å": "Cu -0.46 9.59 0.26; C -0.97 8.12 2.40; C -1.93 7.08 2.27; C -3.21 7.67 2.13; C -3.05 9.10 2.15; C -1.63 9.36 2.32; Cu 4.72 6.28 0.31; C 4.32 4.91 2.40; C 3.49 3.76 2.29; C 2.17 4.18 2.12; C 2.14 5.63 2.10; C 3.52 6.06 2.28; Cu 9.01 12.87 0.35; C 8.67 11.84 2.47; C 7.91 10.64 2.41; C 6.57 10.96 2.24; C 6.44 12.39 2.16; C 7.78 12.93 2.32; Cu 9.83 3.04 0.29; C 9.39 2.07 2.35; C 8.71 0.82 2.21; C 7.34 1.07 2.08; C 7.13 2.49 2.12; C 8.42 3.10 2.32; Cu 2.67 9.65 1.79; C 1.43 9.71 4.01; C 2.41 8.68 3.96; C 3.67 9.29 3.67; C 3.46 10.70 3.54; C 2.07 10.94 3.75"}}, {"copies": 6, "per_nm²": 3.2, "each_further_copy_eV": {"rev-vdW-DF2": 6.03, "r²SCAN+rVV10": 6.69, "optB88-vdW": 5.91, "RPBE": 7.64, "range": "1.73 eV, 26% of their mean size (0.78 eV without RPBE)", "signs": "agree"}, "mean_of_all_copies_eV": {"rev-vdW-DF2": 5.42, "r²SCAN+rVV10": 6.0, "optB88-vdW": 5.36, "RPBE": 6.88}, "in_rev-vdW-DF2": {"copies_by_their_bonds": {"C to 1 Al; Cu to 5 Al and 1 Cu": 4, "Cu to 2 Al and 1 Cu": 2}, "bonds_to_the_slab_Å": {"Cu–Al": "2.40 to 2.71", "Cu–Cu": "2.49 to 2.55", "C–Al": "2.15 to 2.17"}, "to_the_nearest_other_copy_Å": "3.29 to 3.30", "mean_bader_charge_e": -1.12, "work_function_eV": 4.23, "largest_move_of_a_slab_atom_Å": 0.41, "structure_Å": "Cu 8.98 12.82 0.33; C 8.67 11.53 2.39; C 7.86 10.37 2.30; C 6.53 10.76 2.14; C 6.47 12.20 2.09; C 7.84 12.67 2.27; Cu 4.78 6.29 0.33; C 4.48 5.00 2.39; C 3.67 3.84 2.30; C 2.33 4.23 2.14; C 2.28 5.67 2.09; C 3.65 6.14 2.27; Cu 9.72 3.02 0.23; C 9.30 1.72 2.23; C 8.41 0.62 2.06; C 7.09 1.11 2.01; C 7.14 2.55 2.11; C 8.53 2.91 2.27; Cu -0.46 9.56 0.23; C -0.87 8.26 2.23; C -1.75 7.15 2.06; C -3.07 7.64 2.01; C -3.03 9.08 2.11; C -1.64 9.44 2.27; Cu 2.74 9.63 1.74; C 1.44 9.61 4.16; C 2.46 8.64 4.06; C 3.66 9.30 3.67; C 3.36 10.69 3.50; C 1.97 10.86 3.80; Cu -1.46 3.10 1.74; C -2.76 3.08 4.15; C -1.74 2.11 4.06; C -0.53 2.77 3.67; C -0.84 4.16 3.51; C -2.22 4.33 3.80"}}, {"copies": 7, "per_nm²": 3.7, "each_further_copy_eV": {"rev-vdW-DF2": 5.92, "r²SCAN+rVV10": 6.59, "optB88-vdW": 5.77, "RPBE": 7.72, "range": "1.95 eV, 30% of their mean size (0.82 eV without RPBE)", "signs": "agree"}, "mean_of_all_copies_eV": {"rev-vdW-DF2": 5.49, "r²SCAN+rVV10": 6.08, "optB88-vdW": 5.42, "RPBE": 7.0}, "in_rev-vdW-DF2": {"copies_by_their_bonds": {"C to 1 Al; Cu to 5 Al and 1 Cu": 3, "Cu to 2 Al and 1 Cu": 3, "C to 1 Al; C to 1 Cu; Cu to 5 Al and 1 Cu": 1}, "bonds_to_the_slab_Å": {"Cu–Al": "2.39 to 2.80", "Cu–Cu": "2.48 to 2.54", "C–Al": "2.14 to 2.17", "C–Cu": "2.37"}, "to_the_nearest_other_copy_Å": "3.27 to 3.34", "mean_bader_charge_e": -1.06, "work_function_eV": 4.37, "largest_move_of_a_slab_atom_Å": 0.47, "structure_Å": "Cu 8.87 12.83 0.27; C 8.53 11.35 2.28; C 7.65 10.24 2.16; C 6.34 10.73 2.03; C 6.38 12.17 2.07; C 7.78 12.54 2.23; Cu 4.77 6.31 0.29; C 4.50 5.06 2.25; C 3.72 3.87 2.10; C 2.37 4.22 2.01; C 2.26 5.66 2.06; C 3.62 6.16 2.23; Cu 9.79 3.07 0.25; C 9.49 1.91 2.24; C 8.71 0.73 2.09; C 7.36 1.10 2.03; C 7.27 2.54 2.10; C 8.62 3.02 2.26; Cu -0.49 9.55 0.23; C -0.93 8.04 2.21; C -1.83 6.96 2.02; C -3.14 7.48 1.95; C -3.07 8.91 2.06; C -1.66 9.24 2.23; Cu 2.62 9.66 1.79; C 1.36 9.72 3.99; C 2.32 8.68 3.94; C 3.60 9.27 3.69; C 3.41 10.68 3.58; C 2.02 10.95 3.76; Cu 13.00 3.04 1.68; C 11.74 2.97 4.39; C 12.73 1.99 4.16; C 13.88 2.64 3.60; C 13.56 4.04 3.48; C 12.23 4.22 3.96; Cu 3.57 -0.15 1.78; C 4.40 0.80 3.58; C 3.04 1.11 3.84; C 2.34 -0.09 4.08; C 3.25 -1.17 3.94; C 4.54 -0.63 3.64"}}, {"copies": 8, "per_nm²": 4.3, "each_further_copy_eV": {"rev-vdW-DF2": 5.93, "r²SCAN+rVV10": 6.41, "optB88-vdW": 5.92, "RPBE": 7.54, "range": "1.62 eV, 25% of their mean size (0.49 eV without RPBE)", "signs": "agree"}, "mean_of_all_copies_eV": {"rev-vdW-DF2": 5.55, "r²SCAN+rVV10": 6.12, "optB88-vdW": 5.48, "RPBE": 7.07}, "in_rev-vdW-DF2": {"copies_by_their_bonds": {"Cu to 1 Al and 1 Cu": 4, "C to 1 Al; C to 1 Cu; Cu to 5 Al and 1 Cu": 4}, "bonds_to_the_slab_Å": {"Cu–Al": "2.38 to 2.82", "Cu–Cu": "2.47 to 2.55", "C–Al": "2.14", "C–Cu": "2.31 to 2.32"}, "to_the_nearest_other_copy_Å": "2.67", "contacts_of_bonding_length_between_copies": {"Cu–Cu": 4}, "mean_bader_charge_e": -0.86, "work_function_eV": 4.45, "largest_move_of_a_slab_atom_Å": 0.16, "structure_Å": "Cu 3.00 -0.03 1.93; C 4.15 0.89 3.61; C 2.80 1.13 3.97; C 2.16 -0.12 4.17; C 3.12 -1.14 3.92; C 4.36 -0.52 3.59; Cu 7.20 6.50 1.93; C 7.31 5.39 3.92; C 8.55 6.01 3.59; C 8.35 7.42 3.61; C 7.00 7.67 3.97; C 6.36 6.42 4.16; Cu 4.95 6.40 0.48; C 4.16 4.81 2.31; C 3.25 3.76 2.04; C 1.97 4.31 1.84; C 2.08 5.74 1.97; C 3.47 6.03 2.27; Cu -0.13 9.67 0.48; C -0.91 8.08 2.31; C -1.81 7.02 2.04; C -3.10 7.57 1.84; C -3.00 9.00 1.97; C -1.61 9.30 2.26; Cu 12.28 3.23 1.93; C 13.43 4.15 3.61; C 12.08 4.40 3.97; C 11.44 3.15 4.16; C 12.39 2.12 3.92; C 13.63 2.74 3.59; Cu 2.11 9.77 1.93; C 1.28 9.69 4.17; C 1.91 10.94 3.97; C 3.27 10.69 3.61; C 3.47 9.28 3.58; C 2.23 8.66 3.92; Cu 9.15 12.93 0.48; C 8.36 11.33 2.31; C 7.45 10.29 2.04; C 6.17 10.84 1.84; C 6.28 12.27 1.96; C 7.67 12.56 2.26; Cu 10.03 3.13 0.48; C 9.24 1.53 2.31; C 8.33 0.49 2.04; C 7.05 1.05 1.84; C 7.17 2.48 1.96; C 8.55 2.76 2.26"}}, {"copies": 10, "per_nm²": 5.3, "each_further_copy_eV": {"rev-vdW-DF2": 8.5, "r²SCAN+rVV10": 9.62, "optB88-vdW": 8.24, "RPBE": 10.02, "range": "1.78 eV, 20% of their mean size (1.38 eV without RPBE)", "signs": "agree"}, "mean_of_all_copies_eV": {"rev-vdW-DF2": 6.14, "r²SCAN+rVV10": 6.82, "optB88-vdW": 6.03, "RPBE": 7.66}, "in_rev-vdW-DF2": {"copies_by_their_bonds": {"Cu to 1 Al and 1 Cu": 4, "Cu to 2 Al and 1 Cu": 2, "Cu to 5 Al and 1 Cu": 2, "C to 1 Al; C to 1 Cu (×2); Cu to 5 Al and 1 Cu": 1, "C to 1 Al; C to 1 Cu; Cu to 5 Al and 1 Cu": 1}, "bonds_to_the_slab_Å": {"Cu–Al": "2.38 to 2.98", "Cu–Cu": "2.46 to 2.71", "C–Al": "2.08 to 2.13", "C–Cu": "2.31 to 2.33"}, "to_the_nearest_other_copy_Å": "2.16 to 2.62", "contacts_of_bonding_length_between_copies": {"C–Cu": 4, "Cu–Cu": 6}, "mean_bader_charge_e": -0.59, "work_function_eV": 4.81, "largest_move_of_a_slab_atom_Å": 0.38, "structure_Å": "Cu 3.20 5.01 1.85; C 2.15 3.50 3.14; C 3.59 3.31 3.06; C 4.09 3.50 4.39; C 3.02 3.76 5.24; C 1.83 3.78 4.49; Cu 7.67 11.35 1.80; C 6.98 9.67 3.05; C 8.41 9.64 2.86; C 8.99 9.84 4.15; C 7.96 9.96 5.09; C 6.73 9.87 4.43; Cu 9.92 3.02 0.45; C 8.89 1.13 2.20; C 7.78 0.29 1.92; C 6.65 1.11 1.68; C 7.05 2.48 1.83; C 8.47 2.46 2.15; Cu 0.02 9.79 0.47; C -0.71 7.88 2.23; C -1.76 6.98 1.96; C -2.97 7.71 1.84; C -2.66 9.10 1.98; C -1.23 9.19 2.23; Cu 2.20 9.90 1.93; C 2.36 12.06 4.62; C 1.32 11.10 4.63; C 1.82 9.89 4.10; C 3.21 10.11 3.74; C 3.51 11.47 4.07; Cu 11.91 3.29 2.07; C 11.54 4.70 3.88; C 10.78 3.55 4.19; C 11.65 2.43 4.20; C 12.97 2.90 3.94; C 12.90 4.30 3.72; Cu -3.14 12.83 2.15; C -1.18 13.50 4.14; C -1.65 13.36 5.43; C -2.25 12.07 5.55; C -2.16 11.43 4.33; C -1.54 12.32 3.36; Cu 6.65 6.20 2.17; C 8.70 6.65 4.07; C 8.22 6.51 5.36; C 7.48 5.30 5.45; C 7.49 4.68 4.20; C 8.23 5.53 3.27; Cu 0.81 -0.05 0.66; C -0.62 -0.32 4.42; C 0.70 0.00 4.76; C 1.33 0.61 3.67; C 0.37 0.69 2.59; C -0.85 0.02 3.07; Cu 4.82 6.50 0.55; C 3.13 6.57 4.20; C 4.43 6.63 4.73; C 5.30 7.13 3.75; C 4.55 7.37 2.55; C 3.16 6.95 2.85"}}], "denser_layers": "With 11 copies PET-MAD's relaxations left no such layer: two copies came within bonding distance (13 starts); a copy rose out of contact with the slab (11 starts); a copy broke up (8 starts). DFT didn't try that count. So the last row is where the search ended, and a real layer may saturate before or after it.", "lower_structures": ["In rev-vdW-DF2, with 3 in the cell, a start in which a copy broke up ended 0.35 eV a cell lower, so that layer is at best metastable.", "In rev-vdW-DF2, with 4 in the cell, a start in which a copy broke up ended 0.53 eV a cell lower, so that layer is at best metastable.", "In rev-vdW-DF2, with 7 in the cell, a start in which a copy broke up ended 0.56 eV a cell lower, so that layer is at best metastable."], "whether_the_methods_agree_on_further_copies": {"margin_eV": 0.05, "on_each_member's_sign": {"agree": 9, "disagree": 0}, "on_each_pair's_order": {"agree": 30, "disagree": 4, "too_close_to_tell": 2}}, "notes_on_the_results": {"doubts": ["The layer of 9 has no energy. In DFT one of the slab's atoms left its site."]}, "run_times": ["a search for a fragment's layers with the learned potential PET-MAD (228 atoms): 9,522 s on 16 vCPUs (Intel Xeon).", "anneals by molecular dynamics, and relaxations with a learned potential, and not DFT, 10 runs (107 to 206 atoms): 35 to 113 s each on one shared H100.", "relaxations with a learned potential, and not DFT, 10 runs (107 to 206 atoms): 1 to 3 s each on one shared H100.", "rev-vdW-DF2 relaxation of a slab in our DFT code, 38 runs (96 to 206 atoms): 62 to 5,112 s each on 16 vCPUs (AMD EPYC, Intel Xeon).", "rev-vdW-DF2 single point on a slab in our DFT code, with a search for lower electronic states, 11 runs (96 to 206 atoms): 40 to 475 s each on 16 vCPUs (AMD EPYC, Intel Xeon).", "r²SCAN+rVV10 single point on a slab in our DFT code, with a search for lower electronic states, 10 runs (96 to 206 atoms): 136 to 500 s each on 16 vCPUs (AMD EPYC, Intel Xeon).", "optB88-vdW single point on a slab in our DFT code, with a search for lower electronic states, 10 runs (96 to 206 atoms): 31 to 203 s each on 16 vCPUs (AMD EPYC, Intel Xeon).", "RPBE single point on a slab in our DFT code, with a search for lower electronic states, 10 runs (96 to 206 atoms): 27 to 93 s each on 16 vCPUs (AMD EPYC, Intel Xeon)."]}